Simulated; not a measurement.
{"formula": "BaGdCl5", "space_group": "C2/c", "property": "orbital make-up of the electronic states", "method": {"name": "r²SCAN+rVV10, with Löwdin's projections of the states", "program": "our DFT code", "known_error": "In our tests on 61 crystals, our DFT code and VASP agreed within 0.05 eV on a centre and 1 point on a share nine times in ten, but another choice of orbitals often changes a share by 10 to 60% of itself, and typically moves a centre by 0.1 eV, or by 0.3 for an early metal's d and 0.7 for a metal's p."}, "notes": ["Our DFT code projects the states on free atoms' orbitals, made orthogonal by Löwdin's method, and our own script averages over energy, so counts and shares are approximate.", "A shell's centre is the mean energy of the middle 80% of its filled states, over all its element's atoms, and its marks are the means around their 10% and 90% points. Its count includes its share of the bonds, so a formally empty shell has one too.", "r²SCAN puts Gd's filled 4f states about 3 eV too high, and its empty ones too low.", "Energies are from the valence-band top, and states are counted down to −12 eV, or −17 for Ba 5p, Gd 5d and Cl 3p. A shell may have gaps between its marks, so its centre is a mean and needn't be a level. Weight in a distant band can pull a mark far out, and the centre too.", "The shares of the highest filled and the lowest empty state are means over any states that are degenerate with them. Those within 0.3 eV can differ, since a flatter band nearby can outweigh that state.", "The rest of the states lies in shells that aren't named, such as most elements' outer s, or in no orbital, as between the atoms. Most metals' empty p shells aren't projected on, so their neighbours' counts and shares take in part of that weight.", "The empty d shell of Ba is projected on for the shares, and not for the counts.", "The d shells of Ba and Gd are wide enough to take in part of the neighbours' states, so their weight in the filled states can be too high.", "These states are calculated without spin–orbit coupling, which would split Ba 5p and Gd 4f.", "The remaining notes are on the crystal's structure and ground state.", "The gap of a halide in r²SCAN+rVV10 is typically 25 to 35% too narrow, by our tests.", "r²SCAN+rVV10 can choose the wrong magnetic order, or give one to a crystal that really has none."], "caution": "The crystal's structure or ground state is in some doubt; see the notes after the results.", "values": {"filled_shells": {"Ba 5p": {"electrons_per_atom": 6.0, "centre_eV": -11.05, "lower_mark_eV": -11.3, "upper_mark_eV": -10.9}, "Gd 5d": {"electrons_per_atom": 1.6, "centre_eV": null, "lower_mark_eV": null, "upper_mark_eV": -1.3}, "Gd 4f": {"electrons_per_atom": 7.1, "centre_eV": -3.75, "lower_mark_eV": -3.8, "upper_mark_eV": -3.6}, "Cl 3p": {"electrons_per_atom": 5.6, "centre_eV": -1.78, "lower_mark_eV": -3.1, "upper_mark_eV": -0.6}}, "shares_within_0.3_eV_of_the_valence_band_top_percent": {"Cl 3p": 97, "Gd 4f": 1, "Ba 5d": 1, "the rest": 1}, "shares_within_0.3_eV_of_the_conduction_band_bottom_percent": {"Gd 4f": 98, "Cl 3p": 1, "the rest": 1}, "shares_of_the_highest_filled_state_percent": {"Cl 3p": 99, "Gd 4f": 1, "the rest": 1}, "shares_of_the_lowest_empty_state_percent": {"Gd 4f": 99, "the rest": 1}, "other_spins_edge_below_the_valence_band_top_eV": 0.06, "other_spins_edge_above_the_conduction_band_bottom_eV": 0.87, "top_and_bottom_have_opposite_spins": true}, "structure": {"cell": {"a": 5.503, "b": 19.169, "c": 6.802, "beta": 92.89}, "sites": [["Ba", "4e", 0, 0.1721, 0.25], ["Gd", "4e", 0, 0.4224, 0.25], ["Cl", "4e", 0, 0.8711, 0.25], ["Cl", "8f", 0.0074, 0.3108, 0.9959], ["Cl", "8f", 0.2453, 0.4678, 0.598]], "relaxed_in": "r²SCAN+rVV10", "starting_structure": "a calculated one from the Materials Project"}, "ground_state": {"method": "r²SCAN+rVV10", "program": "our DFT code", "energy_above_hull_meV_per_atom": 0, "magnetic_order": "ferromagnetic", "kind_of_order_is_decided_in_this_method": false}, "notes_on_the_results": {"notes": ["Part of Gd 5d lies far down, among the s bands, which pull its lower mark down to −13.9 eV, and can pull its centre too, which comes out at −4.17 eV, so neither is given as a value.", "The highest energy at which Ba 5p holds most of the states is −10.83 eV, and the next band begins 7.00 eV above that.", "The remaining notes are on the crystal's structure and ground state.", "The magnetic order is undecided, since the lowest states are too close to rank with confidence."]}, "run_times": {"this_property": ["Our DFT code, r²SCAN+rVV10 single point with density of states, 2 runs (14 atoms, 100 k-points, 968-point k-mesh for the density of states, spin-polarised): 86 s to 2.1 min each on 16 vCPUs (AMD EPYC).", "Of these, the runs added for the analysis of the shells (methods run: r²SCAN+rVV10) used 34 vCPU-minutes.", "Of these, the runs added for the analysis of the band edges (methods run: r²SCAN+rVV10) used 23 vCPU-minutes.", "A calculation may also rest on runs that weren't added for it."]}}